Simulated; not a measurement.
{"formula": "LaNbAsO", "space_group": "P4/nmm", "property": "a calculation that gave no result", "of": {"calculation": "magnetocrystalline anisotropy", "settings": {"functional": "r2SCAN", "self-consistent": false}}, "method": {"name": "magnetocrystalline anisotropy, for the crystal as relaxed in r²SCAN", "program": "dft"}, "caution": "The crystal's structure or ground state is in some doubt; see the notes after the results.", "structure": {"origin_choice": 2, "cell": {"a": 4.059, "c": 9.536}, "sites": [["La", "2c", 0.25, 0.25, 0.371], ["Nb", "2a", 0.75, 0.25, 0], ["As", "2c", 0.25, 0.25, 0.8172], ["O", "2b", 0.75, 0.25, 0.5]], "relaxed_in": "r²SCAN", "starting_structure": "a calculated one from the Open Quantum Materials Database"}, "ground_state": {"method": "r²SCAN", "program": "dft", "energy_above_hull_meV_per_atom": 2, "magnetic_order": "antiferromagnetic", "kind_of_order_is_decided_in_this_method": false}, "notes_on_the_results": {"notes": ["The anisotropy is not settled, since the spins' response to spin–orbit coupling could not be solved.", "The remaining notes are on the crystal's structure and ground state.", "The magnetic order is undecided, since the lowest states are too close to rank with confidence. DFT often gives a metal weak moments that the real one lacks, so this one's may not be real."]}, "run_times": {"this_calculation": ["r²SCAN single point with force-theorem magnetic anisotropy, stopped by an error (16 atoms, 162 k-points, spin-polarised): 49 s on 16 vCPUs (AMD EPYC)."]}}